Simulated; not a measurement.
{"formula": "BeAl2O4", "space_group": "Pnma", "property": "relaxed structure and ground state", "method": {"name": "revPBE+D3", "program": "dft", "in_general": "The crystal is relaxed with density functional theory in a plane-wave PAW code, using revPBE+D3, with spin. That is revPBE, a GGA functional, with the D3(BJ) correction for dispersion forces. DFT starts from a learned potential's guess (PET-MAD or PET-OMat) where that lies near the starting structure, and from the starting structure too where the guess goes far. A few collinear magnetic orders are tried wherever a moment survives, and the relaxation keeps the starting symmetry unless such an order lowers it. All this is at 0 K, for perfectly ordered crystals, without zero-point energy, spin–orbit coupling or a Hubbard U."}, "structure": {"cell": {"a": 9.417, "b": 5.483, "c": 4.433}, "sites": [["Be", "4c", 0.0926, 0.25, 0.432], ["Al", "4a", 0, 0, 0], ["Al", "4c", 0.2724, 0.25, 0.9945], ["O", "4c", 0.0903, 0.25, 0.7851], ["O", "4c", 0.433, 0.25, 0.2405], ["O", "8d", 0.1637, 0.0154, 0.2563]], "relaxed_in": "revPBE+D3", "starting_structure": "a measured one from the Crystallography Open Database", "before_relaxation": {"space_group": "Pnma", "cell": {"a": 9.396, "b": 5.471, "c": 4.424}, "sites": [["Be", "4c", 0.0929, 0.25, 0.4333], ["Al", "4a", 0, 0, 0], ["Al", "4c", 0.2731, 0.25, 0.9949], ["O", "4c", 0.0901, 0.25, 0.7874], ["O", "4c", 0.433, 0.25, 0.2422], ["O", "8d", 0.1631, 0.0154, 0.2568]]}}, "values": {"volume_Å3_per_atom": 8.18, "density_g_per_cm3": 3.68, "formation_energy_eV_per_atom": -2.903, "band_gap_eV": 6.47, "least_direct_gap_eV": 6.47, "magnetic_order": "none"}, "measured": ["Measured at 298 K: a = 9.396 Å, b = 5.471 Å and c = 4.424 Å (Hazen and Finger, Physics and Chemistry of Minerals, 1987; COD 9005861). The relaxed volume is 0.7% larger. In the measured cell, the relaxed fractional coordinates put every atom within 0.01 Å of its measured place."], "notes_on_the_results": {"notes": ["Relaxed BeAl₂O₄: space group Pnma, 28 atoms in the primitive cell, 8.18 Å³ per atom, 3.68 g/cm³", "Neighbours: Be has 4 O (1 at 1.57, 2 at 1.65 and 1 at 1.69 Å) [BeO₄ tetrahedron, angles 99 to 119°]. Al1 has 6 O (2 at 1.87, 2 at 1.90 and 2 at 1.92 Å) [AlO₆ octahedron, angles 83 to 97°]. Al2 has 6 O at 1.86 to 2.01 Å [AlO₆ octahedron, angles 79 to 100°]. O1 has 1 Be at 1.57 Å and 3 Al (2 at 1.87 and 1 at 1.95 Å). O2 has 1 Be at 1.69 Å and 3 Al (1 at 1.86 and 2 at 1.90 Å). O3 has 1 Be at 1.65 Å and 3 Al (1 at 1.90, 1 at 1.92 and 1 at 2.01 Å). The shortest Be–Al distance is 2.51 Å, Al–Al 2.74 Å and Be–Be 3.30 Å.", "Formation energy: −2.903 eV per atom, from hcp Be (space group P6_3/mmc), fcc Al (space group Fm-3m) and O₂ molecules.", "Magnetism: no moments survive from a start with parallel spins.", "Band gap (revPBE+D3): 6.47 eV, direct, at Γ."]}, "run_times": {"this_calculation": ["revPBE+D3 single point, 2 runs (28 atoms): 8 s (180 k-points) and 26 s (48 k-points, spin-polarised) on 4 vCPUs (Intel Xeon).", "revPBE+D3 relaxation (28 atoms, 48 k-points, 6 steps): 39 s on 4 vCPUs (Intel Xeon).", "revPBE+D3 single point with band energies (28 atoms, 48 k-points, bands at 86 k-points): 15 s on 16 vCPUs (Intel Xeon).", "revPBE+D3 single point with band energies (28 atoms, 48 k-points, bands at 4 k-points): 10 s on 4 vCPUs (Intel Xeon).", "s-dftd3, D3 dispersion energies at several volumes (28 atoms): 1 s on 4 vCPUs (AMD EPYC).", "Together these used 9.6 vCPU-minutes."]}}